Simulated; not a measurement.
{"formula": "NaMnVSe3", "space_group": "P2_1/m", "property": "magnetic ground state among collinear orders", "method": {"name": "r²SCAN", "program": "dft", "known_error": "On insulators without a U in our tests, it told rightly whether a magnet has a net moment or is an antiferromagnet in 124 of 135, missed measured ordered moments by 0.4 μB on average, and gave an order to 9 of 22 that really have none. Its competing phases and elements may have used any of our builds. Put on one zero, their energies agreed within 0.13 meV per atom in nine of ten, but about one magnetic run in fifty ended in another state."}, "notes": ["The moments are spins alone, and a site's is that within a sphere whose radius is about 0.4 of its atom's shortest bond.", "A label such as Se1 counts that element's sites, in the structure's order."], "caution": "Some of these results are doubtful; see the notes after them.", "values": {"magnetic_order": "antiferromagnetic", "kind_of_order_is_decided_in_this_method": true, "net_moment_μB_per_formula_unit": 0.0, "site_moments_μB": {"Mn": [3.94, -3.94], "V": [1.84, -1.84], "Se1": [0.06, -0.06], "Se2": [0.05, -0.05], "Se3": [0.14, -0.14]}, "list_of_orders": [{"order": "the ground state's order (spins opposed in all of the Mn–Mn pairs at 2.81 Å, none of the V–V pairs at 3.30 Å, all of the Mn–V pairs at 3.34 Å, all at 6.62 Å and none at 6.67 Å)", "energy_meV_per_magnetic_atom": -225}, {"order": "spins opposed in all of the Mn–Mn pairs at 2.81 Å, none of the V–V pairs at 3.30 Å, all of the Mn–V pairs at 3.34 Å, all at 6.62 Å and all at 6.67 Å", "energy_meV_per_magnetic_atom": -223}, {"order": "spins opposed in all of the Mn–Mn pairs at 2.81 Å, all of the V–V pairs at 3.30 Å, all of the Mn–V pairs at 3.34 Å, none at 6.62 Å and none at 6.67 Å", "energy_meV_per_magnetic_atom": -114}, {"order": "Mn opposed to V (spins opposed in none of the Mn–Mn pairs at 2.81 Å, none of the V–V pairs at 3.30 Å, all of the Mn–V pairs at 3.34 Å, all at 6.62 Å and all at 6.67 Å)", "energy_meV_per_magnetic_atom": -63}, {"order": "parallel spins", "energy_meV_per_magnetic_atom": 0}]}, "structure": {"cell": {"a": 8.018, "b": 3.842, "c": 9.192, "beta": 108.26}, "sites": [["Na", "2e", 0.3085, 0.25, 0.271], ["Mn", "2e", 0.4151, 0.25, 0.8905], ["V", "2e", 0.8513, 0.25, 0.3808], ["Se", "2e", 0.3724, 0.25, 0.618], ["Se", "2e", 0.7384, 0.25, 0.036], ["Se", "2e", 0.953, 0.25, 0.6598]], "relaxed_in": "r²SCAN", "starting_structure": "a calculated one from the Open Quantum Materials Database"}, "ground_state": {"method": "r²SCAN", "program": "dft", "energy_above_hull_meV_per_atom": 36}, "notes_on_the_results": {"notes": ["By their coarse meshes of k-points, the list's energies can be several meV off.", "The crystal's relaxation moved far from the starting structure.", "Spins are opposed in all of the Mn–Mn pairs at 2.81 Å and in none of the V–V pairs at 3.30 Å.", "This is the lowest state found from 34 collinear starts. The list's distances and energies, per Mn or V atom, are from rougher runs with fewer k-points, on one structure close to the final one. With the two compared states relaxed and with the full k-points, this state lies 157 meV per Mn or V atom below parallel spins. The list leaves out further states, from −90 up.", "Calculated moments can open a gap as narrow as this crystal's in one that is really a metal, as r²SCAN's do in TaSe₂, though a real gap may also be wider."]}}